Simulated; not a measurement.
{"step": "CF3C(O)CC(CF3)O* → CC(CF3)O* + CF3CO*", "face": "Ir(111)", "about": "Part of a network of reactions for the thermal atomic layer deposition of Ir on itself. The slab was cut from the crystal at rev-vdW-DF2's lattice (a = 3.859 Å), and is 11.1 Å thick, with its lowest 67% of atoms held. In rev-vdW-DF2's tests of this slab with Cl, CO and an adatom, a finer k-mesh than the energies' moved an energy of adsorption by up to 0.02 eV (1.0%), a wider cell (where the site was the same) by 0.05 eV (2.3%), and more held layers by 0.06 eV (2.9%), where the percentages are of those energies' mean size.", "method": "Plane-wave PAW DFT in our DFT code. rev-vdW-DF2 made the structures and vibrations, from starts that learned potentials proposed, and r²SCAN+rVV10, optB88-vdW and RPBE are single points on those structures. optB88-vdW is close kin to rev-vdW-DF2, so their agreement shows little, and RPBE has no dispersion, so it binds large fragments too weakly. A star marks what is adsorbed. Each fragment is alone in its cell on a clean face, where a film that grows is crowded and rough. Energies are electronic, with no zero-point energy unless they say so. The slab is Ir150, with its lowest 100 atoms held, in a cell of 1.61 nm² by 30 Å, with a dipole correction. Its k-mesh is 2×2 shifted for structures and 3×3 shifted for energies, which are extrapolated from a Gaussian smearing of 0.2 eV. Each energy had a search for lower electronic states. rev-vdW-DF2's also tested for a magnet, and the other methods have spin only where it found one. Wavenumbers are with the slab held still, so by the reduced mass the stretch of a bond to one of its atoms is too low, by up to about half where that atom is much the lighter. Reactants and products are each at their lowest found, and apart, from runs that aren't among those timed here. Atoms count as bonded within 1.22 times the sum of their covalent radii plus 0.1 Å, and hollows of different stacking aren't told apart.", "search": "The learned potential PET-MAD began 18 scans and 40 guesses with the bonds half made, and refined the lowest, which it also tried at 24 other places. Another learned potential climbed from 32 copies of the lowest tops. DFT tried 2 of the lowest paths, and a lower one may exist. Moves between sites and conformers are taken to be faster than the step. One calculator jumped between all these structures, which is the likely cause of any warning on its trajectory's energy.", "known_errors": ["Against 15 barriers of small molecules on Ru, Rh, Ir and NiAl, derived from measurements (three are those of functionals that match molecular beams, one of them RPBE), the mean absolute error was 0.41 eV (46% of the mean size) in rev-vdW-DF2, 0.50 (55%) in r²SCAN+rVV10, 0.35 (39%) in optB88-vdW and 0.16 (18%) in RPBE. On average rev-vdW-DF2 put the 7 from the gas 0.56 eV (77%) too low, the 5 splittings on the surface 0.29 eV (31%) too low and the 3 recombinations 0.28 eV (22%) too high. In rev-vdW-DF2, 29 differences between them of over 0.2 eV (0.87 on average) were 58% off, and 86% had the right sign. So rev-vdW-DF2 missed our pass mark (0.2 eV and 25%, with differences under 50% off and 85% right in sign). RPBE met it. Trends between faces are barely tested. No measured case had a halogen, a precursor or a large ligand, or was on Mo or a silicide.", "A random 162 steps were searched again on PET-MAD alone, about three times as hard and from another seed. In rev-vdW-DF2 its top was over 0.1 eV lower (about 14% of a typical barrier) in 24, and that much higher in 11. Only 10 of the lower ones were converged saddles that lead to the products, and those were at most 0.5 eV lower.", "As a test of the program alone, VASP made r²SCAN+rVV10 single points on the same structures for 1099 steps of smaller fragments without spin. Its barriers differed from our DFT code's by a mean 0.004 eV (0.6% of their mean size), and by at most 0.03."], "outcome": "The top is a saddle that was converged on DFT's forces, with a negative curvature along its mode. DFT relaxations from its two sides gave the structures before and after it. Those could stop at 0.05 eV/Å, so either may be a shelf and no true minimum.", "top_above_the_reactants_eV": {"rev-vdW-DF2": 0.61, "r²SCAN+rVV10": 0.56, "optB88-vdW": 0.7, "RPBE": 0.77, "range": "0.21 eV, 32% of their mean size (0.14 eV without RPBE)"}, "reaction_energy_eV": {"rev-vdW-DF2": -0.19, "r²SCAN+rVV10": -0.28, "optB88-vdW": -0.11, "RPBE": -0.24, "range": "0.17 eV, 83% of their mean size (0.17 eV without RPBE)", "signs": "agree"}, "rates": {"about": "By transition-state theory, at kT/h over the highest in free energy of the top and the two sides, with no tunnelling, diffusion or count of equivalent paths. Where two fragments meet, a constant is per site, and is to be multiplied by both coverages. The adsorbate's atoms vibrate harmonically on a rigid slab, with imaginary modes and those under 50 cm⁻¹ raised to that, which understates the entropy of what is loosely bound.", "°C": [200, 300, 400], "forward": {"rev-vdW-DF2_zero_point_change_to_the_top_eV": -0.09, "rev-vdW-DF2_prefactor_over_the_top_at_300_°C_per_s": "2.4e+12", "log10_rate_constant_per_s": {"rev-vdW-DF2": [6.9, 7.9, 8.6], "r²SCAN+rVV10": [7.4, 8.3, 9.0], "optB88-vdW": [5.9, 7.1, 7.9], "RPBE": [5.1, 6.4, 7.3], "range": [2.3, 1.9, 1.7], "range_without_RPBE": [1.5, 1.2, 1.1]}}, "backward": {"rev-vdW-DF2_zero_point_change_to_the_top_eV": -0.03, "rev-vdW-DF2_prefactor_over_the_top_at_300_°C_per_s": "1.4e+12", "log10_rate_constant_per_s": {"rev-vdW-DF2": [3.9, 5.4, 6.4], "r²SCAN+rVV10": [3.6, 5.1, 6.1], "optB88-vdW": [3.9, 5.3, 6.4], "RPBE": [1.6, 3.5, 4.8], "range": [2.3, 1.9, 1.6], "range_without_RPBE": [0.3, 0.3, 0.3]}}}, "in_rev-vdW-DF2": {"apart": {"CF3C(O)CC(CF3)O*": "O to 1 Ir (×2); C to 2 Ir", "CC(CF3)O*": "C to 3 Ir; C to 1 Ir; O to 1 Ir", "CF3CO*": "O to 1 Ir; C to 1 Ir"}, "along_the_path": {"before": {"eV_against_the_top_on_the_structures_mesh": -0.49, "parting_C3–C4_Å": 1.5, "bonded": "O to 1 Ir (×2); C to 1 Ir (×2); C to 3 Ir"}, "top": {"eV_against_the_top_on_the_structures_mesh": 0.0, "parting_C3–C4_Å": 1.98, "bonded": "O to 1 Ir (×2); C to 1 Ir (×2); C to 3 Ir"}, "after": {"eV_against_the_top_on_the_structures_mesh": -0.78, "parting_C3–C4_Å": 3.06, "bonded": "O to 1 Ir (×2); C to 1 Ir; C to 3 Ir; C to 2 Ir"}}, "at_the_top": {"bonds_to_the_slab_Å": {"O1–Ir(s)": [2.06], "C2–Ir(s)": [2.15], "C3–Ir(s)": [1.99, 2.18, 2.21], "C4–Ir(s)": [2.02], "O5–Ir(s)": [2.11]}, "own_bonds_Å": {"O1–C2": 1.34, "C2–C3": 1.5, "C4–O5": 1.28, "C4–C6": 1.55, "C6–F7": 1.34, "C6–F8": 1.35, "C6–F9": 1.35, "C2–C10": 1.53, "C10–F11": 1.35, "C10–F12": 1.35, "C10–F13": 1.35}, "bader_charge_e": -1.15, "bader_charges_e": {"O1": -0.94, "C2": 0.59, "C3": -0.37, "C4": 0.69, "O5": -0.99, "C6": 1.81, "F7": -0.63, "F8": -0.61, "F9": -0.61, "C10": 1.79, "F11": -0.61, "F12": -0.64, "F13": -0.63}, "work_function_eV": {"clean": 5.75, "with_it": 6.08}, "d_band_centre_of_the_bonded_atoms_when_clean_eV": -2.13, "largest_move_of_a_slab_atom_Å": 0.23, "wavenumbers_cm-1": "323i 42 52 65 67 83 122 155 170 195 209 242 247 290 312 383 411 464 467 488 511 526 558 580 624 650 656 710 762 893 1025 1071 1085 1098 1116 1142 1163 1235 1297", "structure_Å": "O1 0.00 0.00 2.04; C2 0.48 -1.25 2.06; C3 -0.36 -2.32 1.43; C4 -1.03 -4.07 2.05; O5 -2.31 -4.04 2.07; C6 -0.43 -4.66 3.35; F7 0.87 -5.00 3.20; F8 -0.54 -3.80 4.38; F9 -1.11 -5.79 3.65; C10 1.42 -1.44 3.26; F11 0.75 -1.28 4.41; F12 2.01 -2.65 3.27; F13 2.40 -0.51 3.22; Ir(s) -0.18 0.64 0.09; Ir(s) 1.25 -1.70 0.09; Ir(s) -0.18 -4.16 0.22; Ir(s) -1.62 -1.71 0.01; Ir(s) -2.94 -4.11 0.06"}}, "notes": ["Whatever has over nine atoms other than H is in a wider cell than the rest. Each energy is taken against its own cell's clean slab."], "run_times": ["a search for a fragment's poses with the learned potential PET-MAD (163 atoms): 2,738 s on 16 vCPUs (Intel Xeon).", "a search for a step's saddles with the learned potential PET-MAD (163 atoms): 1,179 s on 16 vCPUs (AMD EPYC).", "rev-vdW-DF2 search for a saddle and its ends in our DFT code, with the learned potential PET-MAD choosing the steps (163 atoms): 3,527 s on 16 vCPUs (Intel Xeon).", "rev-vdW-DF2 relaxation of a slab in our DFT code (150 atoms): 177 s on 16 vCPUs (AMD EPYC).", "a run of our DFT code that needed more memory, 2 runs (150 to 163 atoms): 260 to 861 s each on 16 vCPUs (AMD EPYC, Intel Xeon).", "rev-vdW-DF2 single point on a slab in our DFT code, with a search for lower electronic states, 2 runs (150 to 163 atoms): 962 to 973 s each on 32 vCPUs (AMD EPYC).", "r²SCAN+rVV10 single point on a slab in our DFT code, with a search for lower electronic states, 2 runs (150 to 163 atoms): 475 to 1,863 s each on 16 vCPUs (AMD EPYC, Intel Xeon).", "optB88-vdW single point on a slab in our DFT code, with a search for lower electronic states, 2 runs (150 to 163 atoms): 189 to 340 s each on 16 vCPUs (AMD EPYC).", "RPBE single point on a slab in our DFT code, with a search for lower electronic states, 2 runs (150 to 163 atoms): 123 to 647 s each on 16 vCPUs (AMD EPYC, Intel Xeon).", "rev-vdW-DF2 single point on a slab in our DFT code, with a search for lower electronic states (150 atoms): 111 s on 16 vCPUs (AMD EPYC).", "searches for saddles and their ends with a learned potential, and not DFT (163 atoms): 29 s on one shared H100.", "rev-vdW-DF2 force constants of an adsorbate by finite differences in our DFT code, 3 runs (163 atoms): 1,762 to 2,368 s each on 16 vCPUs (AMD EPYC, Intel Xeon)."]}